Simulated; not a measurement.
{"formula": "Ba2La2Cu2Ti2O11", "space_group": "P4/mmm", "property": "magnetic ground state among collinear orders", "method": {"name": "r²SCAN+U (U = 3 eV on Cu and 1.4 eV on Ti)", "program": "dft", "known_error": "It can choose the wrong order, or give one to a crystal that really has none, and on three antiferromagnets of divalent Cu in our tests, r²SCAN with a U made the strongest coupling 1.3 to 1.9 times the measured one. Its competing phases and elements may have used one too. Put on one zero, their energies agreed within 0.13 meV per atom in nine of ten, but about one magnetic run in fifty ended in another state."}, "notes": ["The moments are spins alone, and a site's is that within a sphere whose radius is about 0.4 of its atom's shortest bond.", "In our tests on ten oxides and oxychlorides of divalent Cu, the gap in r²SCAN with a U missed measured ones by 0.4 eV on average, and was from 1.0 too narrow to 0.4 too wide."], "caution": "Some of these results are doubtful; see the notes after them.", "values": {"magnetic_order": "antiferromagnetic", "kind_of_order_is_decided_in_this_method": true, "net_moment_μB_per_formula_unit": 0.0, "site_moments_μB": {"Cu": [0.59, -0.59]}, "list_of_orders": [{"order": "the ground state's order (spins opposed in all of the Cu–Cu pairs at 3.59 Å, all at 3.94 Å and none at 12.31 Å)", "energy_meV_per_magnetic_atom": -161}, {"order": "spins opposed in all of the Cu–Cu pairs at 3.59 Å, all at 3.94 Å and all at 12.31 Å", "energy_meV_per_magnetic_atom": -161}, {"order": "spins opposed in none of the Cu–Cu pairs at 3.59 Å, all at 3.94 Å and all at 12.31 Å", "energy_meV_per_magnetic_atom": -158}, {"order": "spins opposed in all of the Cu–Cu pairs at 3.59 Å, half at 3.94 Å and all at 12.31 Å", "energy_meV_per_magnetic_atom": -84}, {"order": "parallel spins", "energy_meV_per_magnetic_atom": 0}]}, "structure": {"cell": {"a": 3.934, "c": 15.902}, "sites": [["Ba", "2g", 0, 0, 0.2662], ["La", "1a", 0, 0, 0], ["La", "1b", 0, 0, 0.5], ["Cu", "2h", 0.5, 0.5, 0.3883], ["Ti", "2h", 0.5, 0.5, 0.1272], ["O", "1c", 0.5, 0.5, 0], ["O", "2h", 0.5, 0.5, 0.2429], ["O", "4i", 0, 0.5, 0.115], ["O", "4i", 0, 0.5, 0.4008]], "relaxed_in": "r²SCAN+U (U = 3 eV on Cu and 1.4 eV on Ti)", "starting_structure": "a calculated one from the Materials Project"}, "ground_state": {"method": "r²SCAN+U", "program": "dft", "energy_above_hull_meV_per_atom": 0}, "notes_on_the_results": {"notes": ["By their coarse meshes of k-points, the list's energies can be several meV off.", "Spins are opposed in all of the Cu–Cu pairs at 3.55 Å and in all at 3.93 Å. The pairs that O bridges at over 140° are Cu–O–Cu at 3.93 Å (168°), all opposed.", "This is the lowest state found from 12 collinear starts. The list's distances and energies, per Cu, are from rougher runs with fewer k-points, on the structure relaxed from parallel spins. With the two compared states relaxed and with the full k-points, this state lies 165 meV per Cu below parallel spins. The list leaves out further states, from −82 up. In the list, the state at 0 is a metal.", "The electrons with a U may settle in several states, and this is the lowest that a search found in this cell."]}}